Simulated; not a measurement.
{"material": "Ta₃B₄ on 3C-SiC(110)", "family": "contacts to silicon carbide", "design": {"semiconductor": "3C-SiC", "face": "(110)", "contact": "Ta3B4"}, "name": "Ta₃B₄ on 3C-SiC(110)", "semiconductor": "3C-SiC", "semiconductor_face": "(110)", "contact": "Ta3B4", "contact_structure": "relaxed from COD 1511517", "contact_space_group": "Immm", "spin": "none, so any magnetic order is left out", "terminating_element": null, "segregated_element": null, "method": "Periodic cells of alternating semiconductor and contact, each with two interfaces and its own orientation of the contact, which takes the strain. The learned potential PET-MAD chose each cell's endings and arrangement. Our DFT code then relaxed all but the semiconductor's middle in r²SCAN (PAW, 480 eV). A barrier joins r²SCAN's Fermi level to the bulk's HSE06 band edges through the electrostatic potential in that middle, with spin–orbit coupling in the valence edge. It and the interface energy are means of the cell's two interfaces. The interface energy is against the bulk semiconductor and the strained contact, whose strain energy is the learned potential's, at the chemical potentials given, which are in the middle of any range that is left free, and against the pure element for any added atoms. That with no reservoir has each cell at the potentials that favour it least, of those that the two crystals allow. A relaxation has settled once its forces are under 0.12 eV/Å and the next step promises under 0.03 eV, or once they are under 0.35 eV/Å and two steps have gained under 0.03 eV.", "check_against_measurements": {"summary": "This method failed its comparison with measurements on such contacts. Against 8 published barriers of cleanly laid or reacted contacts on bare 6H-SiC, it was 0.39 eV off (root mean square), and 0.18 eV too high on average. Seven more, on oxygen-covered 3C-SiC, were 0.71 eV too low. Over all 15, the difference between two contacts was 0.51 eV off, which is worse than the 0.41 eV of predicting none, and had the right sign in only 12 of 23 pairs that differ by 0.2 eV or more. Most compounds, and interface energies, are unchecked. The calculated gaps are 0.11 to 0.14 eV under the measured ones in Hara's thesis (Kyoto University). So these values are this method's, and aren't known to be a real contact's.", "properties": {}}, "notes": ["every interface is clean and at 0 K; the search lets the outer 3 to 4 Å of each crystal mix, which for a reactive metal can take up most or all of the contact, as that may be only 11 Å thick", "the search is short and can miss the lowest arrangement, and the barriers have no image lowering or band bending", "the k-mesh is shifted to leave out the zone's centre, so states at a band's very edge aren't sampled; a negative barrier means that the Fermi level lies in the band, and its size is rough", "VASP supplied the band edges' small steps from the k-mesh to the true extrema, and the spin–orbit shift"], "electron_barrier_eV": 0.47, "hole_barrier_eV": 1.75, "hse06_band_gap_eV": 2.22, "interface_energy_J_per_m2": 3.15, "interface_energy_with_no_reservoir_J_per_m2": 3.96, "values_are": "means over the cells", "cells_without_a_result": 0, "barrier_standard_error_eV": 0.19, "barrier_standard_error_is": "from the 0.27 eV by which such a contact's cells usually scatter", "chemical_potentials_against_the_elements_eV": {"Si": -0.36, "C": -0.36, "Ta": -0.96, "B": -0.72}, "cells": [{"contact_face": "(011)", "contact_strains_percent": [3.4, -4.2], "area_angstrom2": 67.0, "formula": "C70B48Si69Ta43", "electron_barrier_eV": 0.37, "hole_barrier_eV": 1.85, "interface_energy_J_per_m2": 3.14, "k_mesh": [4, 4, 1], "largest_force_eV_per_angstrom": 0.093, "relaxation_settled": true, "thickest_mixed_layer_angstrom": 0.0, "contact_atoms": 91, "contact_atoms_over_3.6_angstrom_from_the_semiconductors": 62, "structure_from_the_learned_potential": {"lattice_angstrom": [[-6.157, -4.354, 0.0], [3.079, -8.707, 0.0], [-1.971, 0.266, 36.367]], "species": ["Ta", "Ta", "Ta", "B", "B", "B", "B", "B", "B", "B", "B", "B", "B", "B", "B", "Ta", "Ta", "Ta", "Ta", "Ta", "Ta", "Ta", "Ta", "C", "Si", "C", "C", "Si", "C", "C", "Si", "Si", "Si", "C", "Si", "Si", "C", "Si", "Si", "Si", "C", "C", "C", "C", "Si", "C", "C", "C", "C", "Si", "Si", "Si", "Si", "Si", "C", "Si", "C", "Si", "C", "Si", "C", "Si", "C", "Si", "C", "Si", "C", "Si", "C", "Si", "C", "Si", "C", "Si", "C", "Si", "C", "Si", "C", "Si", "C", "Si", "C", "Si", "C", "Si", "C", "Si", "C", "Si", "C", "Si", "C", "Si", "C", "Si", "C", "Si", "C", "Si", "C", "Si", "C", "Si", "C", "Si", "C", "Si", "C", "Si", "C", "Si", "C", "Si", "C", "Si", "C", "Si", "C", "Si", "C", "Si", "C", "Si", "C", "Si", "C", "Si", "C", "Si", "C", "Si", "C", "Si", "Si", "Si", "C", "C", "Si", "C", "C", "C", "Si", "C", "C", "Si", "Si", "C", "Si", "Si", "C", "Si", "C", "Si", "Si", "C", "Si", "Si", "C", "C", "C", "C", "Ta", "Ta", "Ta", "Ta", "Ta", "Ta", "Ta", "Ta", "B", "B", "B", "B", "B", "B", "B", "B", "B", "B", "B", "B", "Ta", "Ta", "Ta", "Ta", "Ta", "Ta", "Ta", "Ta", "Ta", "B", "B", "B", "B", "B", "B", "B", "B", "B", "B", "B", "B", "Ta", "Ta", "Ta", "Ta", "Ta", "Ta", "Ta", "Ta", "Ta", "B", "B", "B", "B", "B", "B", "B", "B", "B", "B", "B", "B", "Ta", "Ta", "Ta", "Ta", "Ta", "Ta"], "cartesian_positions_angstrom": [[-0.035, -3.534, -14.521], [2.006, -9.351, -14.499], [0.97, -6.426, -14.482], [-3.936, -6.87, -13.889], [-4.986, -3.972, -13.871], [-2.937, -9.768, -13.853], [-3.577, -5.016, -13.687], [-2.559, -7.929, -13.681], [-1.536, -10.843, -13.672], [0.122, -10.155, -13.351], [-0.92, -7.227, -13.324], [-1.92, -4.348, -13.282], [-1.574, -2.592, -13.137], [-0.593, -5.393, -13.102], [0.506, -8.288, -13.075], [-5.388, -5.856, -12.416], [-3.417, -11.651, -12.391], [-4.456, -8.71, -12.362], [-3.506, -3.317, -12.013], [-1.482, -9.104, -12.009], [-2.574, -6.26, -11.91], [1.343, -9.77, -11.472], [0.2, -6.633, -11.387], [-4.581, -7.45, -10.23], [-0.042, -4.16, -10.204], [-1.639, -3.122, -10.087], [-1.553, -7.562, -10.06], [-3.124, -8.667, -10.033], [1.58, -7.746, -10.023], [-4.574, -3.305, -9.974], [-6.032, -4.414, -9.956], [-3.015, -4.39, -9.853], [-0.107, -8.745, -9.778], [0.018, -5.421, -8.608], [-4.616, -6.545, -8.539], [1.557, -6.555, -8.523], [-3.091, -9.797, -8.508], [-1.554, -10.909, -8.48], [-1.526, -6.517, -8.484], [-1.561, -2.172, -8.466], [0.01, -1.127, -8.419], [-3.065, -5.489, -8.39], [-0.04, -9.822, -8.318], [-4.615, -7.635, -6.984], [0.005, -4.36, -6.982], [1.539, -7.611, -6.944], [-1.533, -7.607, -6.94], [-1.538, -3.28, -6.941], [-1.552, -11.98, -6.924], [-3.076, -8.708, -6.944], [-3.078, -13.071, -6.909], [-3.084, -4.354, -6.891], [-0.004, -8.69, -6.856], [-1.542, -6.524, -5.386], [-3.074, -9.789, -5.401], [-1.535, -2.187, -5.385], [-3.086, -5.45, -5.377], [1.543, -6.523, -5.393], [0.004, -9.803, -5.362], [-4.623, -6.542, -5.403], [0.002, -5.437, -5.419], [-1.541, -10.885, -5.383], [-0.003, -1.097, -5.383], [0.0, -4.354, -3.848], [-1.539, -7.619, -3.848], [0.0, 0.0, -3.848], [-1.539, -3.265, -3.848], [-3.079, -8.708, -3.848], [1.539, -7.619, -3.848], [-3.079, -4.354, -3.848], [-4.618, -7.619, -3.848], [0.0, -8.708, -3.848], [-1.539, -11.973, -3.848], [-4.618, -6.531, -2.309], [0.0, -5.442, -2.309], [-1.539, -10.884, -2.309], [0.0, -1.088, -2.309], [-1.539, -6.531, -2.309], [-3.079, -9.796, -2.309], [-1.539, -2.177, -2.309], [-3.079, -5.442, -2.309], [1.539, -6.531, -2.309], [0.0, -9.796, -2.309], [-3.079, -4.354, -0.77], [-4.618, -7.619, -0.77], [0.0, -8.708, -0.77], [-1.539, -11.973, -0.77], [0.0, -4.354, -0.77], [-1.539, -7.619, -0.77], [0.0, 0.0, -0.77], [-1.539, -3.265, -0.77], [-3.079, -8.708, -0.77], [1.539, -7.619, -0.77], [-1.539, -2.177, 0.77], [-3.079, -5.442, 0.77], [1.539, -6.531, 0.77], [0.0, -9.796, 0.77], [-4.618, -6.531, 0.77], [0.0, -5.442, 0.77], [-1.539, -10.884, 0.77], [0.0, -1.088, 0.77], [-1.539, -6.531, 0.77], [-3.079, -9.796, 0.77], [0.0, 0.0, 2.309], [-1.539, -3.265, 2.309], [-3.079, -8.708, 2.309], [1.539, -7.619, 2.309], [-3.079, -4.354, 2.309], [-4.618, -7.619, 2.309], [0.0, -8.708, 2.309], [-4.618, -3.265, 2.309], [0.0, -4.354, 2.309], [-1.539, -7.619, 2.309], [-1.539, -10.884, 3.848], [0.0, -1.088, 3.848], [-1.539, -6.531, 3.848], [-3.079, -9.796, 3.848], [-1.539, -2.177, 3.848], [-3.079, -5.442, 3.848], [1.539, -6.531, 3.848], [0.0, -9.796, 3.848], [-4.618, -6.531, 3.848], [0.0, -5.442, 3.848], [-0.005, -8.718, 5.38], [-4.621, -3.271, 5.403], [0.013, -4.345, 5.402], [-1.539, -7.626, 5.349], [0.002, -0.008, 5.406], [-1.535, -3.268, 5.381], [-3.082, -8.709, 5.385], [1.532, -7.632, 5.386], [-3.083, -4.351, 5.381], [-4.612, -7.603, 5.423], [-1.539, -6.51, 6.845], [-1.519, -2.178, 6.905], [1.524, -6.528, 6.905], [-3.084, -9.834, 6.91], [0.004, -9.831, 6.921], [-1.545, -10.901, 6.947], [-3.083, -5.422, 6.925], [-0.002, -5.425, 6.956], [0.009, -1.084, 6.984], [-4.612, -6.543, 7.033], [-1.554, -7.696, 8.262], [1.521, -7.633, 8.428], [-3.152, -8.718, 8.422], [-0.012, -8.717, 8.428], [-1.504, -3.243, 8.451], [-3.041, -4.336, 8.456], [3.045, -8.707, 8.53], [-4.596, -7.627, 8.562], [0.055, -4.334, 8.557], [-1.559, -11.978, 8.57], [-1.549, -6.571, 9.677], [-1.486, -2.071, 9.908], [-2.972, -5.43, 9.943], [1.523, -6.618, 9.99], [-1.676, -10.665, 10.014], [-0.092, -9.644, 10.018], [-3.26, -9.678, 10.047], [-0.062, -5.548, 10.115], [-0.176, -0.818, 10.252], [-3.607, -7.355, 10.959], [-4.524, -4.409, 10.997], [-1.712, -4.84, 11.75], [-0.69, -7.836, 11.75], [0.165, -10.672, 11.915], [0.052, -2.332, 12.154], [1.148, -5.256, 12.17], [2.114, -8.234, 12.226], [-3.794, -5.727, 12.773], [-1.813, -11.504, 12.781], [-2.746, -8.575, 12.806], [-2.391, -6.784, 13.006], [-1.464, -9.684, 13.043], [-3.455, -3.899, 13.057], [-0.74, -6.091, 13.429], [-1.787, -3.211, 13.474], [0.259, -8.999, 13.494], [0.656, -7.132, 13.649], [-0.353, -4.234, 13.652], [-1.418, -1.358, 13.673], [-5.316, -4.686, 14.234], [-4.281, -7.582, 14.233], [-3.271, -10.488, 14.271], [-2.437, -5.142, 14.824], [-1.423, -8.023, 14.838], [-0.41, -10.942, 14.853], [-0.62, -2.683, 15.445], [0.402, -5.581, 15.435], [1.431, -8.485, 15.444], [-4.486, -5.998, 16.016], [-3.459, -8.892, 16.024], [-2.437, -11.808, 16.026], [-3.1, -7.074, 16.244], [-2.074, -9.973, 16.254], [-4.125, -4.177, 16.246], [-1.48, -6.387, 16.658], [-0.457, -9.289, 16.661], [-2.508, -3.489, 16.657], [-1.122, -4.564, 16.88], [-0.093, -7.462, 16.882], [-2.15, -1.661, 16.884], [1.175, -3.521, 17.468], [2.2, -6.422, 17.47], [0.148, -0.623, 17.468], [-3.16, -5.433, 18.063], [-2.132, -8.327, 18.062], [-1.109, -11.236, 18.065], [-1.332, -2.981, 18.653], [-0.304, -5.881, 18.654], [0.72, -8.781, 18.654], [-5.2, -6.298, 19.242], [-4.171, -9.197, 19.246], [-3.152, -12.102, 19.241], [-3.809, -7.371, 19.465], [-2.785, -10.272, 19.467], [-4.839, -4.471, 19.459], [-2.188, -6.683, 19.878], [-1.164, -9.584, 19.872], [-3.217, -3.784, 19.871], [-1.83, -4.862, 20.09], [-0.798, -7.756, 20.104], [0.223, -10.662, 20.089], [0.472, -3.823, 20.695], [1.491, -6.719, 20.696], [-0.562, -0.92, 20.693], [-3.875, -5.723, 21.275], [-2.843, -8.621, 21.283], [-1.824, -11.542, 21.264]]}, "structure_relaxed_in_r2scan": {"lattice_angstrom": [[-6.157, -4.354, 0.0], [3.079, -8.707, 0.0], [-1.974, 0.204, 36.402]], "species": ["Ta", "Ta", "Ta", "B", "B", "B", "B", "B", "B", "B", "B", "B", "B", "B", "B", "Ta", "Ta", "Ta", "Ta", "Ta", "Ta", "Ta", "Ta", "C", "Si", "C", "C", "Si", "C", "C", "Si", "Si", "Si", "C", "Si", "Si", "C", "Si", "Si", "Si", "C", "C", "C", "C", "Si", "C", "C", "C", "C", "Si", "Si", "Si", "Si", "Si", "C", "Si", "C", "Si", "C", "Si", "C", "Si", "C", "Si", "C", "Si", "C", "Si", "C", "Si", "C", "Si", "C", "Si", "C", "Si", "C", "Si", "C", "Si", "C", "Si", "C", "Si", "C", "Si", "C", "Si", "C", "Si", "C", "Si", "C", "Si", "C", "Si", "C", "Si", "C", "Si", "C", "Si", "C", "Si", "C", "Si", "C", "Si", "C", "Si", "C", "Si", "C", "Si", "C", "Si", "C", "Si", "C", "Si", "C", "Si", "C", "Si", "C", "Si", "C", "Si", "C", "Si", "C", "Si", "C", "Si", "Si", "Si", "C", "C", "Si", "C", "C", "C", "Si", "C", "C", "Si", "Si", "C", "Si", "Si", "C", "Si", "C", "Si", "Si", "C", "Si", "Si", "C", "C", "C", "C", "Ta", "Ta", "Ta", "Ta", "Ta", "Ta", "Ta", "Ta", "B", "B", "B", "B", "B", "B", "B", "B", "B", "B", "B", "B", "Ta", "Ta", "Ta", "Ta", "Ta", "Ta", "Ta", "Ta", "Ta", "B", "B", "B", "B", "B", "B", "B", "B", "B", "B", "B", "B", "Ta", "Ta", "Ta", "Ta", "Ta", "Ta", "Ta", "Ta", "Ta", "B", "B", "B", "B", "B", "B", "B", "B", "B", "B", "B", "B", "Ta", "Ta", "Ta", "Ta", "Ta", "Ta"], "cartesian_positions_angstrom": [[-0.037, -3.462, -14.534], [2.004, -9.276, -14.526], [0.971, -6.362, -14.513], [-3.934, -6.807, -13.928], [-4.962, -3.895, -13.906], [-2.935, -9.692, -13.888], [-3.57, -4.947, -13.71], [-2.565, -7.863, -13.716], [-1.541, -10.773, -13.692], [0.12, -10.103, -13.36], [-0.933, -7.17, -13.361], [-1.93, -4.28, -13.284], [-1.566, -2.545, -13.129], [-0.604, -5.324, -13.131], [0.474, -8.241, -13.128], [-5.409, -5.773, -12.509], [-3.44, -11.58, -12.505], [-4.465, -8.66, -12.358], [-3.541, -3.253, -11.995], [-1.496, -9.028, -12.041], [-2.563, -6.204, -11.934], [1.342, -9.68, -11.5], [0.211, -6.613, -11.456], [-4.592, -7.497, -10.211], [-0.052, -4.198, -10.178], [-1.613, -3.107, -10.077], [-1.568, -7.539, -10.109], [-3.125, -8.696, -10.041], [1.564, -7.744, -10.035], [-4.529, -3.348, -9.939], [-6.025, -4.403, -9.973], [-2.982, -4.401, -9.86], [-0.116, -8.716, -9.782], [0.007, -5.429, -8.569], [-4.616, -6.543, -8.536], [1.547, -6.56, -8.523], [-3.086, -9.81, -8.517], [-1.54, -10.924, -8.484], [-1.527, -6.526, -8.484], [-1.55, -2.158, -8.477], [0.015, -1.114, -8.426], [-3.059, -5.498, -8.388], [-0.039, -9.812, -8.337], [-4.615, -7.637, -6.98], [0.0, -4.359, -6.97], [1.541, -7.616, -6.939], [-1.533, -7.621, -6.939], [-1.542, -3.272, -6.938], [-1.547, -11.978, -6.915], [-3.078, -8.718, -6.953], [-3.073, -13.071, -6.916], [-3.084, -4.355, -6.896], [-0.002, -8.697, -6.863], [-1.542, -6.528, -5.391], [-3.075, -9.791, -5.399], [-1.535, -2.184, -5.388], [-3.083, -5.449, -5.376], [1.542, -6.526, -5.395], [0.004, -9.803, -5.361], [-4.621, -6.541, -5.407], [0.0, -5.44, -5.409], [-1.54, -10.885, -5.384], [-0.001, -1.096, -5.382], [0.0, -4.354, -3.848], [-1.539, -7.619, -3.848], [0.0, 0.0, -3.848], [-1.539, -3.265, -3.848], [-3.079, -8.708, -3.848], [1.539, -7.619, -3.848], [-3.079, -4.354, -3.848], [-4.618, -7.619, -3.848], [0.0, -8.708, -3.848], [-1.539, -11.973, -3.848], [-4.618, -6.531, -2.309], [0.0, -5.442, -2.309], [-1.539, -10.884, -2.309], [0.0, -1.088, -2.309], [-1.539, -6.531, -2.309], [-3.079, -9.796, -2.309], [-1.539, -2.177, -2.309], [-3.079, -5.442, -2.309], [1.539, -6.531, -2.309], [0.0, -9.796, -2.309], [-3.079, -4.354, -0.77], [-4.618, -7.619, -0.77], [0.0, -8.708, -0.77], [-1.539, -11.973, -0.77], [0.0, -4.354, -0.77], [-1.539, -7.619, -0.77], [0.0, 0.0, -0.77], [-1.539, -3.265, -0.77], [-3.079, -8.708, -0.77], [1.539, -7.619, -0.77], [-1.539, -2.177, 0.77], [-3.079, -5.442, 0.77], [1.539, -6.531, 0.77], [0.0, -9.796, 0.77], [-4.618, -6.531, 0.77], [0.0, -5.442, 0.77], [-1.539, -10.884, 0.77], [0.0, -1.088, 0.77], [-1.539, -6.531, 0.77], [-3.079, -9.796, 0.77], [0.0, 0.0, 2.309], [-1.539, -3.265, 2.309], [-3.079, -8.708, 2.309], [1.539, -7.619, 2.309], [-3.079, -4.354, 2.309], [-4.618, -7.619, 2.309], [0.0, -8.708, 2.309], [-4.618, -3.265, 2.309], [0.0, -4.354, 2.309], [-1.539, -7.619, 2.309], [-1.539, -10.884, 3.848], [0.0, -1.088, 3.848], [-1.539, -6.531, 3.848], [-3.079, -9.796, 3.848], [-1.539, -2.177, 3.848], [-3.079, -5.442, 3.848], [1.539, -6.531, 3.848], [0.0, -9.796, 3.848], [-4.618, -6.531, 3.848], [0.0, -5.442, 3.848], [-0.003, -8.715, 5.38], [-4.618, -3.27, 5.401], [0.015, -4.346, 5.402], [-1.538, -7.621, 5.347], [0.003, -0.005, 5.407], [-1.532, -3.266, 5.382], [-3.08, -8.706, 5.383], [1.534, -7.629, 5.387], [-3.081, -4.35, 5.382], [-4.611, -7.604, 5.418], [-1.537, -6.506, 6.844], [-1.519, -2.177, 6.91], [1.533, -6.529, 6.915], [-3.074, -9.83, 6.905], [0.008, -9.824, 6.922], [-1.541, -10.894, 6.943], [-3.081, -5.419, 6.926], [0.003, -5.426, 6.957], [0.01, -1.084, 6.979], [-4.609, -6.538, 7.022], [-1.55, -7.676, 8.256], [1.532, -7.625, 8.442], [-3.135, -8.717, 8.412], [-0.006, -8.698, 8.424], [-1.51, -3.242, 8.457], [-3.046, -4.333, 8.458], [3.051, -8.711, 8.533], [-4.583, -7.623, 8.555], [0.059, -4.326, 8.557], [-1.561, -11.968, 8.566], [-1.509, -6.578, 9.693], [-1.506, -2.095, 9.913], [-2.965, -5.431, 9.95], [1.548, -6.629, 10.029], [-1.667, -10.642, 10.018], [-0.09, -9.611, 10.016], [-3.244, -9.648, 10.043], [-0.052, -5.498, 10.106], [-0.114, -0.924, 10.236], [-3.622, -7.347, 10.9], [-4.535, -4.374, 10.99], [-1.732, -4.839, 11.743], [-0.731, -7.876, 11.784], [0.16, -10.671, 11.913], [0.044, -2.294, 12.146], [1.135, -5.206, 12.143], [2.097, -8.227, 12.251], [-3.803, -5.717, 12.785], [-1.806, -11.5, 12.811], [-2.762, -8.575, 12.813], [-2.412, -6.772, 13.008], [-1.494, -9.699, 13.04], [-3.468, -3.89, 13.064], [-0.754, -6.082, 13.42], [-1.791, -3.209, 13.476], [0.244, -9.013, 13.502], [0.618, -7.129, 13.652], [-0.371, -4.219, 13.652], [-1.457, -1.365, 13.701], [-5.331, -4.689, 14.228], [-4.301, -7.567, 14.23], [-3.291, -10.489, 14.265], [-2.457, -5.132, 14.848], [-1.438, -8.022, 14.848], [-0.423, -10.946, 14.882], [-0.626, -2.676, 15.458], [0.388, -5.565, 15.433], [1.409, -8.476, 15.453], [-4.504, -6.006, 16.017], [-3.475, -8.898, 16.023], [-2.449, -11.81, 16.021], [-3.112, -7.071, 16.245], [-2.093, -9.971, 16.259], [-4.144, -4.176, 16.249], [-1.494, -6.386, 16.662], [-0.471, -9.285, 16.667], [-2.518, -3.478, 16.664], [-1.133, -4.544, 16.882], [-0.106, -7.442, 16.887], [-2.164, -1.643, 16.899], [1.16, -3.531, 17.469], [2.182, -6.439, 17.463], [0.137, -0.634, 17.468], [-3.168, -5.421, 18.06], [-2.141, -8.326, 18.065], [-1.121, -11.235, 18.073], [-1.334, -2.964, 18.668], [-0.313, -5.862, 18.666], [0.712, -8.762, 18.664], [-5.207, -6.311, 19.241], [-4.182, -9.215, 19.246], [-3.153, -12.106, 19.239], [-3.815, -7.369, 19.46], [-2.792, -10.276, 19.465], [-4.843, -4.466, 19.467], [-2.195, -6.68, 19.882], [-1.17, -9.584, 19.874], [-3.221, -3.778, 19.88], [-1.834, -4.847, 20.098], [-0.805, -7.742, 20.101], [0.216, -10.654, 20.1], [0.459, -3.829, 20.697], [1.485, -6.73, 20.698], [-0.564, -0.923, 20.688], [-3.877, -5.725, 21.266], [-2.845, -8.626, 21.275], [-1.822, -11.533, 21.266]]}}, {"contact_face": "(001)", "contact_strains_percent": [6.7, 1.6], "area_angstrom2": 67.0, "formula": "C74B49Si75Ta43", "electron_barrier_eV": 0.58, "hole_barrier_eV": 1.64, "interface_energy_J_per_m2": 3.16, "rough_electron_barriers_at_the_semiconductors_upper_and_lower_faces_from_the_field_in_its_middle_eV": [0.64, 0.52], "k_mesh": [4, 4, 1], "largest_force_eV_per_angstrom": 0.055, "relaxation_settled": true, "thickest_mixed_layer_angstrom": 0.3, "contact_atoms": 92, "contact_atoms_over_3.6_angstrom_from_the_semiconductors": 66, "structure_from_the_learned_potential": {"lattice_angstrom": [[-6.157, 4.354, 0.0], [-3.079, -8.707, 0.0], [2.004, -3.967, 39.423]], "species": ["Ta", "Ta", "Ta", "Ta", "Ta", "Ta", "B", "B", "B", "B", "B", "B", "B", "B", "B", "B", "B", "B", "Ta", "Ta", "Ta", "Ta", "Ta", "Ta", "Si", "Ta", "C", "C", "Si", "Si", "Si", "Si", "C", "C", "Si", "Si", "C", "Si", "C", "C", "C", "C", "Si", "Si", "C", "C", "Si", "C", "Si", "Si", "Si", "Si", "C", "C", "Si", "C", "C", "C", "Si", "C", "C", "Si", "Si", "Si", "Si", "C", "Si", "C", "Si", "C", "Si", "C", "Si", "C", "Si", "C", "Si", "C", "Si", "C", "Si", "C", "Si", "C", "Si", "C", "Si", "C", "Si", "C", "Si", "C", "Si", "C", "Si", "C", "Si", "C", "Si", "C", "Si", "C", "Si", "C", "Si", "C", "Si", "C", "Si", "C", "Si", "C", "Si", "C", "Si", "C", "Si", "C", "Si", "C", "Si", "C", "Si", "C", "Si", "C", "Si", "C", "Si", "C", "Si", "C", "Si", "C", "Si", "C", "Si", "C", "Si", "C", "Si", "C", "Si", "C", "Si", "Si", "Si", "Si", "C", "Si", "C", "C", "C", "C", "C", "C", "C", "Si", "C", "C", "Si", "Si", "Si", "Si", "Si", "Si", "Si", "C", "Si", "C", "C", "C", "Si", "C", "B", "Ta", "Ta", "Ta", "Ta", "Ta", "Ta", "B", "B", "B", "B", "B", "B", "B", "B", "B", "B", "B", "B", "Ta", "Ta", "Ta", "Ta", "Ta", "Ta", "Ta", "Ta", "Ta", "Ta", "Ta", "Ta", "B", "B", "B", "B", "B", "B", "B", "B", "B", "B", "B", "B", "Ta", "Ta", "Ta", "Ta", "Ta", "Ta", "B", "B", "B", "B", "B", "B", "B", "B", "B", "B", "B", "B", "Ta", "Ta", "Ta", "Ta", "Ta", "Ta"], "cartesian_positions_angstrom": [[-3.218, -8.603, -16.183], [-4.785, -5.687, -16.171], [-1.699, -4.234, -16.164], [-4.774, 1.553, -16.162], [-3.264, -1.324, -16.153], [-6.311, -2.792, -16.128], [-0.981, -2.061, -15.495], [-2.438, -6.4, -15.489], [-2.499, 0.836, -15.46], [-4.02, -3.52, -15.444], [-7.084, -4.987, -15.437], [-5.529, -0.596, -15.425], [-6.335, 0.848, -14.503], [-3.228, -4.955, -14.497], [-6.312, -6.431, -14.487], [-1.722, -0.587, -14.481], [-4.783, -2.055, -14.462], [-7.824, -3.549, -14.402], [-3.948, -7.152, -13.809], [-5.719, 2.989, -13.703], [-2.581, -2.697, -13.662], [-5.516, -4.291, -13.595], [-6.996, -1.293, -13.593], [-3.979, 0.139, -13.5], [-3.041, -5.1, -12.316], [-7.771, -3.582, -12.019], [-6.0, -0.976, -11.748], [-3.127, -1.136, -11.705], [-4.659, -2.268, -11.633], [-4.928, -6.64, -11.601], [-1.441, -2.027, -11.518], [-4.526, 2.13, -11.512], [-6.018, 3.345, -11.492], [-6.204, -5.284, -11.478], [-6.144, -0.034, -10.12], [-3.1, -0.073, -10.084], [-1.49, -3.246, -10.053], [-3.069, -4.292, -10.022], [-1.592, 1.079, -10.004], [-4.606, 1.042, -9.991], [-4.609, -3.241, -9.987], [-7.71, -3.28, -9.929], [-3.105, -8.686, -9.926], [-6.128, -4.319, -9.903], [-6.16, -1.078, -8.518], [-3.085, -5.433, -8.513], [-7.696, -2.162, -8.485], [-3.064, -1.102, -8.495], [-4.632, -6.53, -8.469], [-1.532, -2.195, -8.468], [-4.615, -2.158, -8.466], [-4.615, 2.156, -8.46], [-6.161, 3.244, -8.443], [-6.161, -5.455, -8.427], [-6.158, -0.005, -6.95], [-4.612, -7.619, -6.933], [-1.542, -3.275, -6.935], [-4.622, -3.259, -6.931], [-3.07, -0.005, -6.944], [-4.614, 1.077, -6.928], [-7.698, -3.249, -6.923], [-3.086, -4.35, -6.939], [-3.072, -8.704, -6.913], [-6.164, -4.346, -6.906], [-4.617, -2.174, -5.387], [-6.159, -5.444, -5.382], [-4.617, 2.172, -5.386], [-6.157, -1.086, -5.399], [-1.539, -2.18, -5.39], [-3.083, -5.439, -5.397], [-4.618, -6.53, -5.388], [-3.075, -1.088, -5.397], [-7.698, -2.171, -5.386], [-6.156, 3.262, -5.386], [-3.079, 0.0, -3.848], [-4.618, -3.265, -3.848], [-6.157, -4.354, -3.848], [-4.618, 1.088, -3.848], [0.0, 0.0, -3.848], [-1.539, -3.265, -3.848], [-3.079, -4.354, -3.848], [-1.539, 1.088, -3.848], [-6.157, 0.0, -3.848], [-7.696, -3.265, -3.848], [-4.618, -6.531, -2.309], [-3.079, -1.088, -2.309], [-4.618, -2.177, -2.309], [-6.157, -5.442, -2.309], [-7.696, -2.177, -2.309], [-6.157, 3.265, -2.309], [-1.539, -2.177, -2.309], [-3.079, -5.442, -2.309], [-4.618, 2.177, -2.309], [-6.157, -1.088, -2.309], [-3.079, -4.354, -0.77], [-1.539, 1.088, -0.77], [-3.079, 0.0, -0.77], [-4.618, -3.265, -0.77], [-6.157, 0.0, -0.77], [-7.696, -3.265, -0.77], [0.0, 0.0, -0.77], [-1.539, -3.265, -0.77], [-6.157, -4.354, -0.77], [-4.618, 1.088, -0.77], [-1.539, -2.177, 0.77], [-3.079, -5.442, 0.77], [-4.618, -6.531, 0.77], [-3.079, -1.088, 0.77], [-4.618, 2.177, 0.77], [-6.157, -1.088, 0.77], [-7.696, -2.177, 0.77], [-6.157, 3.265, 0.77], [-4.618, -2.177, 0.77], [-6.157, -5.442, 0.77], [0.0, 0.0, 2.309], [-1.539, -3.265, 2.309], [-3.079, -4.354, 2.309], [-1.539, 1.088, 2.309], [-6.157, -4.354, 2.309], [-4.618, 1.088, 2.309], [-6.157, 0.0, 2.309], [-7.696, -3.265, 2.309], [-3.079, 0.0, 2.309], [-4.618, -3.265, 2.309], [-7.696, -2.177, 3.848], [-6.157, 3.265, 3.848], [-1.539, -2.177, 3.848], [-3.079, -5.442, 3.848], [-4.618, -2.177, 3.848], [-6.157, -5.442, 3.848], [-4.618, 2.177, 3.848], [-6.157, -1.088, 3.848], [-4.618, -6.531, 3.848], [-3.079, -1.088, 3.848], [-6.164, 0.002, 5.383], [-7.697, -3.266, 5.394], [0.003, -0.004, 5.401], [-1.541, -3.262, 5.392], [-3.075, -0.002, 5.385], [-4.621, -3.266, 5.389], [-6.157, -4.358, 5.396], [-4.618, 1.08, 5.372], [-3.079, -4.355, 5.398], [-1.536, 1.087, 5.388], [-4.612, 2.167, 6.896], [-4.628, -2.163, 6.913], [-4.607, -6.539, 6.93], [-1.533, -2.168, 6.935], [-3.08, -1.09, 6.925], [-7.708, -2.182, 6.939], [-6.172, -1.085, 6.927], [-6.154, -5.449, 6.941], [-6.143, 3.254, 6.949], [-3.08, -5.43, 6.957], [-4.624, 1.053, 8.413], [-1.503, 1.009, 8.443], [-4.641, -3.258, 8.448], [-6.192, 0.007, 8.454], [-1.534, -3.23, 8.486], [-7.704, -3.274, 8.489], [-3.085, -0.031, 8.487], [-3.085, -4.297, 8.498], [-6.142, -4.372, 8.517], [-6.121, 4.298, 8.54], [-4.528, 2.236, 9.82], [-4.494, -6.559, 9.904], [-4.68, -2.16, 9.939], [-6.036, -5.517, 9.975], [-7.877, -2.127, 9.991], [-3.13, -1.094, 10.007], [-6.202, -1.082, 10.01], [-3.127, -5.25, 10.074], [-1.55, -2.163, 10.099], [-6.133, 3.281, 10.166], [-5.932, -0.103, 11.218], [-3.415, -8.255, 12.003], [-5.016, -5.284, 12.029], [-2.025, -3.93, 12.1], [-3.574, -0.914, 12.113], [-6.517, -2.336, 12.119], [-5.279, 2.003, 12.149], [-2.798, 1.244, 12.842], [-4.271, -3.131, 12.851], [-7.381, -4.557, 12.883], [-1.3, -1.657, 12.9], [-5.863, -0.221, 12.929], [-2.762, -6.068, 12.94], [-6.642, -6.021, 13.818], [-2.001, -0.196, 13.832], [-8.149, -3.135, 13.864], [-3.527, -4.595, 13.893], [-6.677, 1.232, 13.913], [-5.06, -1.675, 13.921], [-4.338, -6.754, 14.562], [-5.823, -3.867, 14.563], [-2.785, -2.406, 14.579], [-4.308, 0.52, 14.596], [-7.399, -0.961, 14.598], [-5.875, 3.431, 14.598], [-6.626, -6.022, 16.386], [-5.085, -1.674, 16.396], [-2.013, -0.217, 16.392], [-8.162, -3.129, 16.392], [-3.546, -4.58, 16.393], [-6.627, 1.234, 16.398], [-5.855, -3.85, 17.074], [-4.318, 0.505, 17.084], [-4.318, -6.751, 17.073], [-7.397, -0.948, 17.085], [-2.779, -2.398, 17.08], [-5.859, 3.408, 17.083], [-5.089, -5.302, 18.044], [-3.548, -0.948, 18.047], [-3.549, -8.202, 18.046], [-6.628, -2.4, 18.045], [-2.01, -3.85, 18.048], [-5.085, 1.958, 18.046], [-2.777, -6.03, 18.924], [-1.237, -1.672, 18.924], [-7.392, -4.576, 18.923], [-4.315, -3.129, 18.924], [-5.855, -0.224, 18.923], [-2.773, 1.229, 18.922], [-5.085, -5.303, 19.801], [-3.546, -0.948, 19.801], [-3.547, -8.202, 19.804], [-6.628, -2.4, 19.8], [-2.012, -3.851, 19.802], [-5.085, 1.956, 19.8], [-4.316, -6.754, 20.78], [-2.78, -2.4, 20.771], [-5.855, 3.406, 20.768], [-5.856, -3.852, 20.772], [-7.398, -0.949, 20.771], [-4.316, 0.503, 20.763], [-3.55, -4.578, 21.458], [-2.006, -0.225, 21.457], [-8.163, -3.121, 21.459], [-5.091, -1.672, 21.452], [-6.627, 1.23, 21.45], [-6.622, -6.028, 21.454]]}, "structure_relaxed_in_r2scan": {"lattice_angstrom": [[-6.157, 4.354, 0.0], [-3.079, -8.707, 0.0], [2.0, -3.97, 39.44]], "species": ["Ta", "Ta", "Ta", "Ta", "Ta", "Ta", "B", "B", "B", "B", "B", "B", "B", "B", "B", "B", "B", "B", "Ta", "Ta", "Ta", "Ta", "Ta", "Ta", "Si", "Ta", "C", "C", "Si", "Si", "Si", "Si", "C", "C", "Si", "Si", "C", "Si", "C", "C", "C", "C", "Si", "Si", "C", "C", "Si", "C", "Si", "Si", "Si", "Si", "C", "C", "Si", "C", "C", "C", "Si", "C", "C", "Si", "Si", "Si", "Si", "C", "Si", "C", "Si", "C", "Si", "C", "Si", "C", "Si", "C", "Si", "C", "Si", "C", "Si", "C", "Si", "C", "Si", "C", "Si", "C", "Si", "C", "Si", "C", "Si", "C", "Si", "C", "Si", "C", "Si", "C", "Si", "C", "Si", "C", "Si", "C", "Si", "C", "Si", "C", "Si", "C", "Si", "C", "Si", "C", "Si", "C", "Si", "C", "Si", "C", "Si", "C", "Si", "C", "Si", "C", "Si", "C", "Si", "C", "Si", "C", "Si", "C", "Si", "C", "Si", "C", "Si", "C", "Si", "C", "Si", "Si", "Si", "Si", "C", "Si", "C", "C", "C", "C", "C", "C", "C", "Si", "C", "C", "Si", "Si", "Si", "Si", "Si", "Si", "Si", "C", "Si", "C", "C", "C", "Si", "C", "B", "Ta", "Ta", "Ta", "Ta", "Ta", "Ta", "B", "B", "B", "B", "B", "B", "B", "B", "B", "B", "B", "B", "Ta", "Ta", "Ta", "Ta", "Ta", "Ta", "Ta", "Ta", "Ta", "Ta", "Ta", "Ta", "B", "B", "B", "B", "B", "B", "B", "B", "B", "B", "B", "B", "Ta", "Ta", "Ta", "Ta", "Ta", "Ta", "B", "B", "B", "B", "B", "B", "B", "B", "B", "B", "B", "B", "Ta", "Ta", "Ta", "Ta", "Ta", "Ta"], "cartesian_positions_angstrom": [[-3.23, -8.579, -16.209], [-4.781, -5.673, -16.18], [-1.664, -4.213, -16.18], [-4.763, 1.584, -16.172], [-3.232, -1.306, -16.157], [-6.26, -2.771, -16.154], [-0.949, -2.041, -15.49], [-2.41, -6.39, -15.499], [-2.472, 0.866, -15.446], [-3.986, -3.51, -15.458], [-7.073, -4.958, -15.44], [-5.512, -0.578, -15.413], [-6.324, 0.876, -14.501], [-3.21, -4.939, -14.526], [-6.311, -6.407, -14.492], [-1.685, -0.55, -14.487], [-4.763, -2.026, -14.475], [-7.808, -3.512, -14.42], [-3.898, -7.108, -13.799], [-5.702, 3.033, -13.716], [-2.568, -2.684, -13.663], [-5.504, -4.241, -13.614], [-7.005, -1.288, -13.6], [-3.957, 0.181, -13.525], [-3.078, -5.031, -12.318], [-7.749, -3.559, -12.003], [-6.068, -1.053, -11.716], [-3.139, -1.145, -11.741], [-4.675, -2.282, -11.629], [-4.937, -6.647, -11.609], [-1.425, -2.024, -11.529], [-4.509, 2.119, -11.518], [-5.989, 3.326, -11.491], [-6.203, -5.272, -11.48], [-6.168, -0.04, -10.115], [-3.102, -0.083, -10.089], [-1.5, -3.229, -10.051], [-3.076, -4.294, -10.025], [-1.588, 1.072, -10.014], [-4.612, 1.028, -9.998], [-4.619, -3.244, -9.985], [-7.705, -3.287, -9.895], [-3.093, -8.689, -9.923], [-6.129, -4.324, -9.894], [-6.166, -1.076, -8.504], [-3.089, -5.434, -8.504], [-7.701, -2.157, -8.471], [-3.07, -1.106, -8.496], [-4.63, -6.538, -8.472], [-1.536, -2.194, -8.469], [-4.624, -2.158, -8.471], [-4.622, 2.147, -8.464], [-6.165, 3.241, -8.442], [-6.164, -5.467, -8.427], [-6.162, -0.005, -6.946], [-4.612, -7.623, -6.931], [-1.546, -3.276, -6.933], [-4.628, -3.26, -6.932], [-3.073, -0.006, -6.946], [-4.618, 1.076, -6.925], [-7.701, -3.253, -6.917], [-3.092, -4.352, -6.939], [-3.072, -8.707, -6.914], [-6.168, -4.35, -6.908], [-4.62, -2.176, -5.389], [-6.16, -5.446, -5.381], [-4.618, 2.17, -5.387], [-6.159, -1.087, -5.395], [-1.542, -2.182, -5.392], [-3.084, -5.44, -5.395], [-4.619, -6.532, -5.389], [-3.077, -1.089, -5.398], [-7.699, -2.173, -5.385], [-6.157, 3.259, -5.385], [-3.079, 0.0, -3.848], [-4.618, -3.265, -3.848], [-6.157, -4.354, -3.848], [-4.618, 1.088, -3.848], [0.0, 0.0, -3.848], [-1.539, -3.265, -3.848], [-3.079, -4.354, -3.848], [-1.539, 1.088, -3.848], [-6.157, 0.0, -3.848], [-7.696, -3.265, -3.848], [-4.618, -6.531, -2.309], [-3.079, -1.088, -2.309], [-4.618, -2.177, -2.309], [-6.157, -5.442, -2.309], [-7.696, -2.177, -2.309], [-6.157, 3.265, -2.309], [-1.539, -2.177, -2.309], [-3.079, -5.442, -2.309], [-4.618, 2.177, -2.309], [-6.157, -1.088, -2.309], [-3.079, -4.354, -0.77], [-1.539, 1.088, -0.77], [-3.079, 0.0, -0.77], [-4.618, -3.265, -0.77], [-6.157, 0.0, -0.77], [-7.696, -3.265, -0.77], [0.0, 0.0, -0.77], [-1.539, -3.265, -0.77], [-6.157, -4.354, -0.77], [-4.618, 1.088, -0.77], [-1.539, -2.177, 0.77], [-3.079, -5.442, 0.77], [-4.618, -6.531, 0.77], [-3.079, -1.088, 0.77], [-4.618, 2.177, 0.77], [-6.157, -1.088, 0.77], [-7.696, -2.177, 0.77], [-6.157, 3.265, 0.77], [-4.618, -2.177, 0.77], [-6.157, -5.442, 0.77], [0.0, 0.0, 2.309], [-1.539, -3.265, 2.309], [-3.079, -4.354, 2.309], [-1.539, 1.088, 2.309], [-6.157, -4.354, 2.309], [-4.618, 1.088, 2.309], [-6.157, 0.0, 2.309], [-7.696, -3.265, 2.309], [-3.079, 0.0, 2.309], [-4.618, -3.265, 2.309], [-7.696, -2.177, 3.848], [-6.157, 3.265, 3.848], [-1.539, -2.177, 3.848], [-3.079, -5.442, 3.848], [-4.618, -2.177, 3.848], [-6.157, -5.442, 3.848], [-4.618, 2.177, 3.848], [-6.157, -1.088, 3.848], [-4.618, -6.531, 3.848], [-3.079, -1.088, 3.848], [-6.169, 0.001, 5.385], [-7.701, -3.267, 5.39], [0.0, -0.003, 5.4], [-1.545, -3.262, 5.391], [-3.08, -0.003, 5.386], [-4.624, -3.266, 5.39], [-6.161, -4.358, 5.396], [-4.621, 1.078, 5.369], [-3.083, -4.356, 5.397], [-1.54, 1.086, 5.386], [-4.621, 2.167, 6.89], [-4.636, -2.164, 6.917], [-4.617, -6.541, 6.928], [-1.54, -2.166, 6.934], [-3.089, -1.091, 6.925], [-7.713, -2.188, 6.938], [-6.182, -1.089, 6.929], [-6.164, -5.452, 6.94], [-6.147, 3.254, 6.945], [-3.086, -5.436, 6.951], [-4.642, 1.053, 8.407], [-1.514, 1.004, 8.436], [-4.649, -3.264, 8.445], [-6.212, 0.009, 8.453], [-1.546, -3.226, 8.478], [-7.709, -3.276, 8.489], [-3.097, -0.027, 8.479], [-3.093, -4.295, 8.489], [-6.148, -4.377, 8.518], [-6.126, 4.298, 8.535], [-4.541, 2.218, 9.816], [-4.485, -6.591, 9.921], [-4.71, -2.16, 9.924], [-6.05, -5.554, 9.971], [-7.895, -2.135, 9.992], [-3.149, -1.095, 10.0], [-6.221, -1.082, 10.008], [-3.132, -5.254, 10.051], [-1.576, -2.174, 10.107], [-6.15, 3.293, 10.194], [-5.949, -0.085, 11.216], [-3.43, -8.237, 12.002], [-5.017, -5.256, 12.004], [-1.966, -3.9, 12.121], [-3.541, -0.887, 12.093], [-6.507, -2.283, 12.106], [-5.274, 2.031, 12.146], [-2.768, 1.264, 12.855], [-4.267, -3.096, 12.883], [-7.352, -4.525, 12.882], [-1.274, -1.637, 12.906], [-5.825, -0.194, 12.928], [-2.744, -6.033, 12.915], [-6.626, -6.006, 13.804], [-1.989, -0.18, 13.834], [-8.126, -3.101, 13.839], [-3.522, -4.563, 13.872], [-6.636, 1.247, 13.906], [-5.039, -1.657, 13.926], [-4.31, -6.732, 14.554], [-5.812, -3.843, 14.561], [-2.762, -2.378, 14.584], [-4.267, 0.536, 14.599], [-7.388, -0.941, 14.602], [-5.836, 3.449, 14.589], [-6.607, -5.998, 16.392], [-5.066, -1.653, 16.394], [-1.989, -0.196, 16.396], [-8.152, -3.112, 16.391], [-3.532, -4.561, 16.402], [-6.603, 1.257, 16.4], [-5.837, -3.827, 17.068], [-4.294, 0.524, 17.068], [-4.294, -6.735, 17.066], [-7.372, -0.925, 17.075], [-2.764, -2.381, 17.073], [-5.841, 3.427, 17.072], [-5.071, -5.282, 18.046], [-3.526, -0.93, 18.047], [-3.531, -8.187, 18.046], [-6.605, -2.375, 18.047], [-1.991, -3.833, 18.047], [-5.062, 1.975, 18.042], [-2.755, -6.015, 18.924], [-1.232, -1.653, 18.928], [-7.375, -4.562, 18.924], [-4.304, -3.11, 18.926], [-5.832, -0.2, 18.926], [-2.754, 1.247, 18.92], [-5.07, -5.286, 19.807], [-3.533, -0.928, 19.807], [-3.534, -8.186, 19.809], [-6.613, -2.381, 19.806], [-1.994, -3.831, 19.81], [-5.061, 1.974, 19.805], [-4.299, -6.738, 20.785], [-2.768, -2.382, 20.784], [-5.839, 3.424, 20.778], [-5.842, -3.832, 20.78], [-7.378, -0.931, 20.782], [-4.296, 0.523, 20.776], [-3.535, -4.557, 21.46], [-1.993, -0.206, 21.466], [-8.158, -3.102, 21.462], [-5.078, -1.653, 21.457], [-6.604, 1.253, 21.455], [-6.606, -6.01, 21.46]]}}], "notes_on_the_results": {"notes": ["the search could add or remove atoms at the chemical potentials given, as if from a reservoir, and the interface energy includes what that gained; had the two crystals been their only source, with pure elements left over, the same cells would give 3.96 J/m², or less if those elements reacted in turn"]}, "run_times": ["structure search with the learned potential PET-MAD, 2 runs (230 to 241 atoms): 1,383 to 1,446 s each on 16 vCPUs (AMD EPYC).", "r²SCAN relaxation in our DFT code, 2 runs (230 to 241 atoms): 228 to 283 s each on 16 vCPUs (AMD EPYC, Intel Xeon).", "r²SCAN single point in our DFT code (230 atoms): 765 s on 16 vCPUs (AMD EPYC).", "r²SCAN single point in our DFT code (241 atoms): 258 s on 16 vCPUs (AMD EPYC)."]}